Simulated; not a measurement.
{"formula": "CsK2BP2", "space_group": "C2/c", "property": "Bader charges", "method": {"name": "r²SCAN+rVV10, with Bader's analysis of the density", "program": "our DFT code", "known_error": "In our tests on over 100 crystals, our DFT code's and VASP's mean charges of an element differed by 0.01 e in the median, and by about 0.3 e at most, in perchlorates, where our DFT code's match a calculation with all the electrons."}, "notes": ["A Bader charge is not an oxidation state: in a salt it's usually smaller, and in an alloy it also counts how the atoms share the space.", "Our own script averages the atoms' charges, and gives any maximum of the density on a bond between two like atoms of a non-metal or metalloid to those atoms.", "The remaining notes are on the crystal's structure and ground state.", "The gap in r²SCAN+rVV10 is typically 20 to 30% too narrow, by our tests."], "values": {"mean_charges_e": {"Cs": 0.73, "K": 0.79, "B": -1.14, "P": -0.59}, "mean_basin_volumes_Å3": {"Cs": 39.5, "K": 23.5, "B": 20.1, "P": 40.0}}, "structure": {"cell": {"a": 10.028, "b": 8.681, "c": 9.105, "beta": 109.54}, "sites": [["Cs", "4e", 0, 0.1622, 0.25], ["K", "8f", 0.205, 0.4547, 0.9843], ["B", "4e", 0, 0.7701, 0.25], ["P", "8f", 0.1339, 0.2313, 0.6632]], "relaxed_in": "r²SCAN+rVV10", "starting_structure": "a calculated one from the Open Quantum Materials Database"}, "ground_state": {"method": "r²SCAN+rVV10", "program": "our DFT code", "energy_above_hull_meV_per_atom": 10, "magnetic_order": "none"}, "run_times": {"this_property": ["Our DFT code, r²SCAN+rVV10 single point with Bader charges (12 atoms, 128 k-points): 13 s on 16 vCPUs (AMD EPYC)."]}}